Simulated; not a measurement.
{"title": "SiCl₂(g) + H* → SiHCl₂*, at a surface Si atom on H-covered Si(111)", "sort": "insertion in a surface bond", "process": "epitaxy on Si from the vapour, or its doping, pretreatment or contamination", "equation": "SiCl₂(g) + H* → SiHCl₂*", "surface": "H-covered Si(111): unreconstructed. Each dangling bond bears H. The site is a surface Si atom. In the equation, * marks a group on the surface.", "molecules": ["dichlorosilylene"], "series": [{"series": "insertion in a surface bond, as the face changes (reaction: SiCl₂(g) + H* → SiHCl₂*; crystal: Si; cover of the other sites: H)", "what_changes": "the face", "here": "(111), at a surface Si atom"}, {"series": "insertion in a surface bond, as the reaction changes (crystal: Si; face: (111); cover of the other sites: H; at a surface Si atom)", "what_changes": "the reaction", "here": "SiCl₂(g) + H* → SiHCl₂*"}, {"series": "insertion in a surface bond, as the crystal changes (reaction: SiCl₂(g) + H* → SiHCl₂*; face: (111); cover of the other sites: H)", "what_changes": "the crystal", "here": "Si, at a surface Si atom"}], "method": {"slab": "The slab has 8 atomic layers, and was built at the bulk's r²SCAN+rVV10 lattice constants. Its lowest two layers are held, as is the underside's ending of H. The top's reconstruction and cover were chosen, and weren't tested against others. For this record DFT relaxed all but the 27 held atoms of the slab's 90 (Si₇₂H₁₈), in a periodic cell of 11.53 by 11.53 Å at 120° (1.15 nm²) that is 27.5 Å high.", "dft": "Plane-wave PAW DFT in our DFT code, with a cutoff of 510 eV (around which the plane waves fade out), a 2×2 mesh of k-points shifted from Γ by 0.5 and 0.5 of a step, Gaussian smearing of 0.02 eV and a dipole correction. Each gas is one molecule in a box, at the same cutoff. Structures were converged on r²SCAN+rVV10's own forces, to 0.03 eV/Å unless a doubt says otherwise, by our optimiser, in which a learned potential only chooses the next point. Each energy is then a single point with a search for lower electronic states, magnetic ones included. The values in HSE06-D3(BJ), rev-vdW-DF2, RPBE and ωB97M-V are such single points on r²SCAN+rVV10's structures, and not those methods' own minima or saddles. RPBE has no dispersion term, so can put a state that dispersion binds, as it does a large adsorbed molecule, far too high.", "search": "Paths were searched with the potential PET-MAD (PET-MAD-S 1.6, learned from r²SCAN without spin), with D3(BJ) added. From 1 choice of reacting atoms it relaxed 102 poses with the bonds half made, tried to climb from 10 of them to saddles, and drove the bonds from 10 other starts, and found 11 paths, repeats included. 3 of the lowest paths were then tried in DFT. The record gives one that runs downhill from the gas if there is one, and otherwise the lowest, preferring those without side reactions. Each saddle has a negative curvature in DFT, and was followed down on both sides. A lower path, or another reaction altogether, may exist. Any barrier between the gas and the path's start wasn't searched for in DFT.", "clusters": "A value “on a cluster” is the slab's in ωB97M-V, plus the named method's less ωB97M-V's on H10Cl2Si5, which is cut from each structure around the reacting atoms, with H on its 9 cut bonds. A gas is its own cluster. Those runs are our DFT code's, all-electron and scalar-relativistic, with the functionals in x2c-TZVPPall with added diffuse functions, and with no counterpoise correction. CCSD(T) is on restricted Hartree–Fock orbitals, with a frozen core and frozen natural orbitals, in x2c-TZVPPall, and MP2 adds the step to x2c-QZVPPall with diffuse functions, without extrapolating. Whatever the cluster leaves out, such as most of a molecule's binding by dispersion, stays the hybrid's. As a test of the cut, the change from r²SCAN+rVV10 to ωB97M-V in the barrier differs by 0.02 eV between cluster and slab, or 6% of that value.", "zero_point_terms": "They are harmonic, from the vibrations of 8 atoms at and around the reacting bonds, with all the others held. Each is for r²SCAN+rVV10's own states, and needn't suit a method whose value is between others.", "warnings": "The optimiser's points go through the program's interface for dynamics, which can warn of a trajectory's energy whenever the search jumps to an unrelated structure. A real change of electronic state at a given structure shows against its single point, and is then listed as a doubt."}, "known_errors": ["This sort of step hasn't been checked against measurements. Where 17 of our saddles' energies from the gas were set against experiments, mostly for small molecules on silicon and metals, r²SCAN+rVV10 was off by 0.38 eV on average (70% of their mean size), and too low in 16. On the same structures the error was 0.30 eV (55%) in rev-vdW-DF2, 0.28 eV (51%) in RPBE.", "In 94 random steps of this kind, a second search with two to four times the tries found a path more than 0.1 eV lower, or one with no barrier, in 6, where barriers averaged 1.0 eV. Six slower ones hadn't ended, and neither search can find a mechanism that wasn't among its routes.", "On our structures, mostly of non-metals, VASP's single points repeated 133 of r²SCAN+rVV10's barriers to 0.008 eV on average (1% of their mean size), and 159 reaction energies to 0.012 eV (1%). A finer k-mesh moved such values by under 0.01 eV on average (under 1%), and by 0.17 eV at most.", "Energies are electronic ones, extrapolated to no smearing, with no zero-point, thermal or entropy terms and no spin–orbit coupling. They hold for this slab and coverage, and the slab's size wasn't varied for this case."], "reacting_bonds": {"site_and_mechanism": "the Si atom enters the Si–H bond", "bonds_to_form": ["Si91–Si5", "Si91–H89"], "bonds_to_break": ["Si5–H89"]}, "outcome": "One saddle was found on the path.", "values": [{"quantity": "barrier", "definition": "The energy of the saddle less that of the path's start.", "eV": {"r²SCAN+rVV10": 0.37, "CCSD(T) on a cluster": 0.52, "HSE06-D3(BJ)": 0.42, "rev-vdW-DF2": 0.52, "RPBE": 0.62, "ωB97M-V": 0.6}, "agreement": "The slab's 4 methods with dispersion span 0.23 eV, or 62% of r²SCAN+rVV10's value.", "zero_point_term_to_add_eV": {"r²SCAN+rVV10": 0.0}}, {"quantity": "saddle's energy from the gas", "definition": "The energy of the saddle less that of the reactants apart. It's negative where the saddle lies below the gas's level.", "eV": {"r²SCAN+rVV10": -0.02, "CCSD(T) on a cluster": 0.25, "HSE06-D3(BJ)": -0.14, "rev-vdW-DF2": 0.14, "RPBE": 0.72, "ωB97M-V": 0.32}, "agreement": "The slab's 4 methods with dispersion disagree on the sign, and span 0.46 eV.", "zero_point_term_to_add_eV": {"r²SCAN+rVV10": 0.0}}, {"quantity": "reverse barrier", "definition": "The energy of the saddle less that of the path's end.", "eV": {"r²SCAN+rVV10": 1.92, "CCSD(T) on a cluster": 2.1, "HSE06-D3(BJ)": 1.96, "rev-vdW-DF2": 1.79, "RPBE": 1.81, "ωB97M-V": 2.04}, "agreement": "The slab's 4 methods with dispersion span 0.25 eV, or 13% of r²SCAN+rVV10's value.", "zero_point_term_to_add_eV": {"r²SCAN+rVV10": -0.07}}, {"quantity": "largest rise", "definition": "Each method's own largest rise from one state to a later one, between the reactants and the products, among the states that it calculated. In r²SCAN+rVV10 it's from the path's start to the saddle.", "eV": {"r²SCAN+rVV10": 0.37, "CCSD(T) on a cluster": 0.52, "HSE06-D3(BJ)": 0.42, "rev-vdW-DF2": 0.52, "RPBE": 0.72, "ωB97M-V": 0.6}, "agreement": "The slab's 4 methods with dispersion span 0.23 eV, or 62% of r²SCAN+rVV10's value.", "zero_point_term_to_add_eV": {"r²SCAN+rVV10": 0.0}}, {"quantity": "adsorption energy", "definition": "The energy of the path's start less that of the reactants apart. It's negative where the gas binds, before it reacts. Only places near the reacting sites were searched.", "eV": {"r²SCAN+rVV10": -0.4, "CCSD(T) on a cluster": -0.28, "HSE06-D3(BJ)": -0.56, "rev-vdW-DF2": -0.39, "RPBE": 0.1, "ωB97M-V": -0.29}, "agreement": "The slab's 4 methods with dispersion agree on the sign, and span 0.27 eV, or 68% of r²SCAN+rVV10's value. RPBE, without dispersion, has the opposite sign to r²SCAN+rVV10.", "zero_point_term_to_add_eV": {"r²SCAN+rVV10": 0.0}}, {"quantity": "reaction energy", "definition": "The energy of the path's end less that of the reactants apart. It's negative where the step releases energy. The product is the minimum in which this path ends, and may not be the lowest.", "eV": {"r²SCAN+rVV10": -1.94, "CCSD(T) on a cluster": -1.86, "HSE06-D3(BJ)": -2.1, "rev-vdW-DF2": -1.65, "RPBE": -1.08, "ωB97M-V": -1.72}, "agreement": "The slab's 4 methods with dispersion agree on the sign, and span 0.45 eV, or 23% of r²SCAN+rVV10's value. RPBE, without dispersion, has the same sign as r²SCAN+rVV10.", "zero_point_term_to_add_eV": {"r²SCAN+rVV10": 0.07}}], "rate_constants": {"about": "log₁₀ of rates in s⁻¹ over one saddle at one site, by harmonic transition-state theory. Each takes its method's energies, and r²SCAN+rVV10's quantum vibrations of the atoms that the zero-point terms cover, with those under 50 cm⁻¹ raised to that. The spread is that of the methods with dispersion. It isn't the whole error, since tunnelling, other paths, anharmonic motion and the other atoms' entropy are left out. None is given where a barrier is too low for the theory, or from a molecule that the method binds by under 3kT. They haven't been checked against measurements, and aren't rates of growth or etching.", "tables": [{"of": "From the gas over the saddle. It's for a free site and an ideal gas at 1 Torr, and holds while adsorbed molecules mostly desorb again. None is given where they would mostly fill the site.", "rates": [{"celsius": 400, "log10_per_second": {"r²SCAN+rVV10": 1.1, "CCSD(T) on a cluster": -1.0, "HSE06-D3(BJ)": 2.0, "rev-vdW-DF2": -0.1, "RPBE": -4.5, "ωB97M-V": -1.5}, "spread_in_decades": 3.5}, {"celsius": 600, "log10_per_second": {"r²SCAN+rVV10": 1.2, "CCSD(T) on a cluster": -0.3, "HSE06-D3(BJ)": 1.9, "rev-vdW-DF2": 0.3, "RPBE": -3.1, "ωB97M-V": -0.7}, "spread_in_decades": 2.6}, {"celsius": 800, "log10_per_second": {"r²SCAN+rVV10": 1.4, "CCSD(T) on a cluster": 0.1, "HSE06-D3(BJ)": 1.9, "rev-vdW-DF2": 0.6, "RPBE": -2.2, "ωB97M-V": -0.2}, "spread_in_decades": 2.1}, {"celsius": 1000, "log10_per_second": {"r²SCAN+rVV10": 1.5, "CCSD(T) on a cluster": 0.4, "HSE06-D3(BJ)": 1.9, "rev-vdW-DF2": 0.8, "RPBE": -1.5, "ωB97M-V": 0.1}, "spread_in_decades": 1.8}]}, {"of": "From the path's start over the saddle. The molecule can desorb instead, so this doesn't rank gases by how readily they react.", "rates": [{"celsius": 400, "log10_per_second": {"r²SCAN+rVV10": 9.3, "CCSD(T) on a cluster": 8.2, "HSE06-D3(BJ)": 8.9, "rev-vdW-DF2": 8.2, "RPBE": null, "ωB97M-V": 7.6}, "spread_in_decades": 1.7}, {"celsius": 600, "log10_per_second": {"r²SCAN+rVV10": 9.9, "CCSD(T) on a cluster": 9.0, "HSE06-D3(BJ)": 9.6, "rev-vdW-DF2": 9.0, "RPBE": null, "ωB97M-V": 8.6}, "spread_in_decades": 1.3}, {"celsius": 800, "log10_per_second": {"r²SCAN+rVV10": 10.3, "CCSD(T) on a cluster": null, "HSE06-D3(BJ)": 10.1, "rev-vdW-DF2": 9.6, "RPBE": null, "ωB97M-V": 9.2}}, {"celsius": 1000, "log10_per_second": {"r²SCAN+rVV10": 10.6, "CCSD(T) on a cluster": null, "HSE06-D3(BJ)": 10.4, "rev-vdW-DF2": 10.0, "RPBE": null, "ωB97M-V": null}}]}, {"of": "Backwards from the path's end over the saddle.", "rates": [{"celsius": 400, "log10_per_second": {"r²SCAN+rVV10": -0.9, "CCSD(T) on a cluster": -2.3, "HSE06-D3(BJ)": -1.2, "rev-vdW-DF2": 0.1, "RPBE": 0.0, "ωB97M-V": -1.8}, "spread_in_decades": 2.4}, {"celsius": 600, "log10_per_second": {"r²SCAN+rVV10": 2.3, "CCSD(T) on a cluster": 1.3, "HSE06-D3(BJ)": 2.1, "rev-vdW-DF2": 3.1, "RPBE": 3.0, "ωB97M-V": 1.6}, "spread_in_decades": 1.8}, {"celsius": 800, "log10_per_second": {"r²SCAN+rVV10": 4.4, "CCSD(T) on a cluster": 3.5, "HSE06-D3(BJ)": 4.2, "rev-vdW-DF2": 5.0, "RPBE": 4.9, "ωB97M-V": 3.8}, "spread_in_decades": 1.5}, {"celsius": 1000, "log10_per_second": {"r²SCAN+rVV10": 5.7, "CCSD(T) on a cluster": 5.0, "HSE06-D3(BJ)": 5.6, "rev-vdW-DF2": 6.3, "RPBE": 6.2, "ωB97M-V": 5.3}, "spread_in_decades": 1.3}]}]}, "states": {"about": "All of these are r²SCAN+rVV10's, unless a key names another method. An atom's number is its place in the cell, and a bonded neighbour is any atom within about 1.3 times the sum of the covalent radii, which at a saddle can be a mere contact. Energies count from the surface before the step, with any arriving gas far away. An imaginary wavenumber is from DFT's curvature along a direction that the optimiser's model gave, so its size is a lower limit. Stiff vibrations are the harmonic ones above 1300 cm⁻¹, of the atoms around the reacting bonds alone. Bader's charges are left out where their basins were doubtful, and on a slab with covalent bonds between like atoms, where their signs can mislead. Löwdin's are on another scale, and are too positive by the electrons that their orbitals miss, as their mean shows. A slab's gap and edges are those of the whole thin slab at its k-points, surface states and underside included, so they aren't the material's own. Those points omit Γ, so they can overstate even the slab's gap, and serve only to compare states. Where a molecule has no bound empty level, its LUMO is a state of its box. The dipole is the whole cell's, and is positive where its positive end is on top.", "in_order": [{"state": "the surface before the step", "is": "a minimum", "lengths_Å": {"Si5–H89": 1.5}, "stiff_vibrations_per_cm": [2144], "bonded_neighbours_Å": {"Si5": "H89 1.50, Si14 2.35, Si18 2.35, Si17 2.35", "H89": "Si5 1.50"}, "loewdin_charges_e": {"Si5": 0.15, "H89": -0.05, "mean of all atoms": 0.04}, "gap_eV": {"r²SCAN+rVV10": 1.26, "HSE06-D3(BJ)": 1.67}, "band_edges_from_the_vacuum_eV": {"r²SCAN+rVV10": {"highest_filled": -4.99, "lowest_empty": -3.74}, "HSE06-D3(BJ)": {"highest_filled": -5.22, "lowest_empty": -3.54}}, "dipole_e_Å": 0.0}, {"state": "the arriving gas", "is": "a molecule of SiCl₂", "bonded_neighbours_Å": {"Si91": "Cl92 2.08, Cl93 2.08"}, "loewdin_charges_e": {"Si91": 0.6, "mean of all atoms": 0.06}, "homo_lumo_gap_eV": {"r²SCAN+rVV10": 3.3, "HSE06-D3(BJ)": 4.12}}, {"state": "the path's start", "is": "a minimum", "energy_eV": -0.4, "lengths_Å": {"Si91–Si5": 3.45, "Si91–H89": 1.9, "Si5–H89": 1.55}, "stiff_vibrations_per_cm": [1779], "bonded_neighbours_Å": {"Si5": "H89 1.55, Si18 2.34, Si14 2.34, Si17 2.35", "H89": "Si5 1.55, Si91 1.90", "Si91": "H89 1.90, Cl93 2.11, Cl92 2.11"}, "loewdin_charges_e": {"Si5": 0.23, "H89": -0.1, "Si91": 0.54, "mean of all atoms": 0.04}, "gap_eV": {"r²SCAN+rVV10": 1.25, "HSE06-D3(BJ)": 1.67}, "dipole_e_Å": -0.33}, {"state": "the saddle", "is": "a saddle", "energy_eV": -0.02, "lengths_Å": {"Si91–Si5": 2.36, "Si91–H89": 1.65, "Si5–H89": 1.84}, "angles_deg": {"H89–Si5–Si91": 44, "Si5–H89–Si91": 85}, "imaginary_wavenumber_per_cm": 337, "stiff_vibrations_per_cm": [1518], "bonded_neighbours_Å": {"Si5": "H89 1.84, Si14 2.35, Si18 2.35, Si91 2.36, Si17 2.38", "H89": "Si91 1.65, Si5 1.84", "Si91": "H89 1.65, Cl93 2.07, Cl92 2.07, Si5 2.36"}, "loewdin_charges_e": {"Si5": 0.21, "H89": -0.04, "Si91": 0.54, "mean of all atoms": 0.04}, "gap_eV": {"r²SCAN+rVV10": 1.26, "HSE06-D3(BJ)": 1.68}, "dipole_e_Å": -0.26}, {"state": "the path's end", "is": "a minimum", "energy_eV": -1.94, "lengths_Å": {"Si91–Si5": 2.36, "Si91–H89": 1.48, "Si5–H89": 3.21}, "stiff_vibrations_per_cm": [2221], "bonded_neighbours_Å": {"Si5": "Si14 2.35, Si18 2.35, Si17 2.36, Si91 2.36", "H89": "Si91 1.48", "Si91": "H89 1.48, Cl92 2.05, Cl93 2.05, Si5 2.36"}, "loewdin_charges_e": {"Si5": -0.02, "H89": -0.08, "Si91": 0.8, "mean of all atoms": 0.04}, "gap_eV": {"r²SCAN+rVV10": 1.26, "HSE06-D3(BJ)": 1.67}, "dipole_e_Å": -0.18}]}, "structures": {"about": "Positions in Å of the reacting groups and the atoms that hold them, with the vacuum along +z. The slab is periodic in its plane, so two bonded atoms may be printed a cell apart. The minima and saddles are r²SCAN+rVV10's.", "the path's start": "Si5 1.94 5.54 17.57; Si14 1.92 3.30 16.89; Si17 -0.02 6.67 16.93; Si18 3.87 6.67 16.89; H89 2.06 5.46 19.12; Si91 2.15 5.41 21.01; Cl92 1.88 7.49 21.16; Cl93 0.16 4.74 21.17", "the saddle": "Si5 1.97 5.51 17.64; Si14 1.92 3.28 16.92; Si17 0.02 6.64 16.89; Si18 3.88 6.67 16.91; H89 1.22 5.82 19.30; Si91 2.61 5.14 19.88; Cl92 3.12 6.74 21.09; Cl93 1.65 3.73 21.05", "the path's end": "Si5 1.92 5.55 17.69; Si14 1.92 3.32 16.94; Si17 0.00 6.66 16.90; Si18 3.85 6.67 16.94; H89 0.37 6.26 20.41; Si91 1.67 5.66 20.03; Cl92 3.12 6.81 20.92; Cl93 1.73 3.80 20.91"}, "run_times": ["relaxations with the learned potential PET-MAD and D3(BJ) (90 atoms): 19 s on 8 vCPUs (AMD EPYC).", "search for the step's paths with the learned potential PET-MAD and D3(BJ) (93 atoms): 1,111 s on 16 vCPUs (Intel Xeon).", "r²SCAN+rVV10 relaxation in our DFT code, with the learned potential PET-MAD choosing the steps, 3 runs (90 to 93 atoms): 29 to 65 s each on 16 vCPUs (AMD EPYC).", "r²SCAN+rVV10 single point in our DFT code, with a search for lower electronic states, 6 runs (90 to 93 atoms): 64 to 228 s each on 16 vCPUs (AMD EPYC, Intel Xeon).", "r²SCAN+rVV10 relaxation of a molecule in our DFT code, with the learned potential PET-MAD choosing the steps (3 atoms): 15 s on 8 vCPUs (AMD EPYC).", "r²SCAN+rVV10 single point of a molecule in our DFT code, with a search for lower electronic states (3 atoms): 24 s on 8 vCPUs (AMD EPYC).", "r²SCAN+rVV10 search for saddles and their ends in our DFT code, with the learned potential PET-MAD choosing the steps (93 atoms): 729 s on 16 vCPUs (AMD EPYC).", "rev-vdW-DF2 single point of a molecule in our DFT code, with a search for lower electronic states (3 atoms): 11 s on 8 vCPUs (AMD EPYC).", "RPBE single point of a molecule in our DFT code, with a search for lower electronic states (3 atoms): 6 s on 8 vCPUs (AMD EPYC).", "HSE06-D3(BJ) single point of a molecule in our DFT code, with a search for lower electronic states (3 atoms): 16 s on 8 vCPUs (AMD EPYC).", "ωB97M-V single point of a molecule in our DFT code, with a search for lower electronic states (3 atoms): 31 s on 8 vCPUs (AMD EPYC).", "rev-vdW-DF2 single point in our DFT code, with a search for lower electronic states (90 atoms): 35 s on 16 vCPUs (AMD EPYC).", "RPBE single point in our DFT code, with a search for lower electronic states (90 atoms): 25 s on 16 vCPUs (AMD EPYC).", "HSE06-D3(BJ) single point in our DFT code, with a search for lower electronic states (90 atoms): 243 s on 16 vCPUs (AMD EPYC).", "ωB97M-V single point in our DFT code, with a search for lower electronic states (90 atoms): 51 s on one H200.", "rev-vdW-DF2 single points on 3 structures in our DFT code, with a search for lower electronic states (93 atoms): 145 s on 16 vCPUs (AMD EPYC).", "RPBE single points on 3 structures in our DFT code, with a search for lower electronic states (93 atoms): 136 s on 16 vCPUs (AMD EPYC).", "HSE06-D3(BJ) single points on 3 structures in our DFT code, with a search for lower electronic states (93 atoms): 64 s on one H200.", "ωB97M-V single points on 3 structures in our DFT code, with a search for lower electronic states (93 atoms): 114 s on one H200.", "r²SCAN+rVV10 force constants by finite differences in our DFT code, 4 runs (90 to 93 atoms): 310 to 1,383 s each on 16 vCPUs (AMD EPYC, Intel Xeon).", "r²SCAN+rVV10 force constants by finite differences in our DFT code (3 atoms): 42 s on 8 vCPUs (AMD EPYC).", "single points of a molecule or a capped cluster in HSE06-D3(BJ), ωB97M-V, r²SCAN+rVV10, in a triple-zeta basis, in our DFT code, 5 runs (3 to 17 atoms): 6 to 20 s each on 8 vCPUs (AMD EPYC, Intel Xeon).", "CCSD(T) of a molecule or a capped cluster in a triple-zeta basis, with MP2 in a quadruple-zeta one, in our DFT code, 2 runs (3 to 14 atoms): 19 to 69 s each on 8 vCPUs (AMD EPYC, Intel Xeon).", "CCSD(T) of a molecule or a capped cluster in a triple-zeta basis, with MP2 in a quadruple-zeta one, in our DFT code, 3 runs (17 atoms): 49 to 81 s each on 16 vCPUs (AMD EPYC)."]}